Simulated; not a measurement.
{"formula": "Bi4Nb2O11", "space_group": "P-1", "property": "Seebeck coefficient against doping and temperature", "of": {"carriers": "electrons"}, "method": {"name": "Boltzmann equation at a constant relaxation time, on r²SCAN's bands with spin–orbit coupling", "program": "The DFT code and BoltzTraP2 26.3.1", "known_error": "In our only tests with gaps over 1 eV in r²SCAN, on three oxides and TiCoSb, whose gaps reach 2.2 eV, it fell short of all 14 measured coefficients, typically by a third. Our checks add no k-points between the lines that a note describes, so a value can occasionally be off by several times what they show, above all where many bands cross near an edge, as in a supercell."}, "notes": ["Each mass is that of one parabolic band with as many electrons and the same conductivity or Seebeck coefficient.", "While one sign of carrier conducts, the coefficient depends on how the relaxation time changes with energy, and not on its length. The second set of values has scattering in proportion to the density of states, which in doped crystals missed measurements by more, nearly always falling short, and sometimes had the wrong sign.", "The highest power factor is sought among the dopings of 10¹⁷ to 10²¹ per cm³ that give the coefficient the carriers' own sign, and leave the Fermi level within 0.5 eV of the gap.", "Doping only moves the Fermi level in the static crystal's bands, which is crude at 10²¹ per cm³. Phonon drag and polarons are left out, and whether the crystal can be so doped or so heated isn't calculated."], "caution": "Some of these results are doubtful; see the notes after them.", "values": {"net_doping_per_cm3": [1e+18, 1e+19, 1e+20, 1e+21], "seebeck_coefficient_microvolt_per_K": {"300 K": [-628, -429, -234, -56], "600 K": [-686, -487, -289, -89], "900 K": [-714, -516, -317, -117]}, "seebeck_coefficient_with_scattering_by_density_of_states_microvolt_per_K": {"300 K": [-595, -397, -208, -69], "600 K": [-675, -476, -280, -87], "900 K": [-703, -505, -306, -102]}, "seebeck_coefficient_by_axis_microvolt_per_K": {"best conducting": {"300 K": [-639, -441, -247, -66], "600 K": [-695, -497, -298, -92], "900 K": [-718, -519, -320, -114]}, "second": {"300 K": [-598, -400, -202, -1], "600 K": [-646, -447, -248, -50], "900 K": [-682, -484, -286, -96]}, "third": {"300 K": [-626, -428, -234, -42], "600 K": [-735, -537, -342, -201], "900 K": [-823, -625, -429, -248]}}, "conductivity_over_relaxation_time_1e18_per_ohm_m_s": {"300 K": [0.014, 0.14, 1.4, 11], "600 K": [0.011, 0.11, 1.1, 9.0], "900 K": [0.0092, 0.091, 0.9, 7.3]}, "conductivity_over_relaxation_time_by_axis_1e18_per_ohm_m_s": {"best conducting": {"300 K": [0.03, 0.3, 3.0, 27], "600 K": [0.026, 0.26, 2.6, 23], "900 K": [0.022, 0.22, 2.1, 18]}, "second": {"300 K": [0.012, 0.12, 1.1, 4.7], "600 K": [0.0072, 0.072, 0.68, 3.7], "900 K": [0.0049, 0.049, 0.47, 3.1]}, "third": {"300 K": [0.00074, 0.0074, 0.071, 0.49], "600 K": [0.00066, 0.0066, 0.065, 0.65], "900 K": [0.00077, 0.0077, 0.078, 0.88]}}, "fermi_level_above_the_conduction_band_bottom_eV": {"300 K": [-0.13, -0.07, 0.0, 0.11], "600 K": [-0.31, -0.19, -0.07, 0.1], "900 K": [-0.51, -0.33, -0.15, 0.07]}, "conductivity_mass_in_electron_masses": {"300 K": [2.0, 2.0, 2.0, 2.6], "600 K": [2.5, 2.5, 2.5, 3.1], "900 K": [3.1, 3.1, 3.1, 3.9]}, "seebeck_mass_in_electron_masses": {"300 K": [2.8, 2.8, 2.8, 1.9], "600 K": [2.2, 2.2, 2.2, 1.6], "900 K": [1.8, 1.8, 1.8, 1.4]}, "highest_power_factor_over_relaxation_time_1e10_W_per_m_K2_s": {"300 K": 8.5, "600 K": 12, "900 K": 13}, "doping_at_that_power_factor_per_cm3": {"300 K": 2e+20, "600 K": 3e+20, "900 K": 4e+20}, "seebeck_coefficient_at_that_power_factor_microvolt_per_K": {"300 K": -172, "600 K": -186, "900 K": -194}, "gap_of_these_bands_eV": 2.64}, "structure": {"cell": {"a": 6.627, "b": 7.693, "c": 9.901, "alpha": 79.13, "beta": 89.81, "gamma": 89.76}, "sites": [["Bi", "2i", 0.075, 0.0537, 0.3165], ["Bi", "2i", 0.1247, 0.551, 0.3332], ["Bi", "2i", 0.2495, 0.8715, 0.0228], ["Bi", "2i", 0.2659, 0.3763, 0.0211], ["Nb", "2i", 0.4021, 0.1932, 0.6919], ["Nb", "2i", 0.41, 0.6935, 0.6834], ["O", "2i", 0.0415, 0.0907, 0.1041], ["O", "2i", 0.1027, 0.6125, 0.1187], ["O", "2i", 0.1314, 0.6517, 0.6703], ["O", "2i", 0.1333, 0.2612, 0.6492], ["O", "2i", 0.2819, 0.8523, 0.264], ["O", "2i", 0.2804, 0.2736, 0.2618], ["O", "2i", 0.3431, 0.945, 0.7128], ["O", "2i", 0.3902, 0.1754, 0.8935], ["O", "2i", 0.4128, 0.6353, 0.9024], ["O", "2i", 0.4876, 0.4525, 0.6854], ["O", "2i", 0.4923, 0.7819, 0.5001]], "relaxed_in": "r²SCAN", "starting_structure": "a guess, made by putting other elements into another crystal's structure, and relaxing or resizing it with learned potentials"}, "ground_state": {"method": "r²SCAN", "program": "dft", "energy_above_hull_meV_per_atom": 0, "magnetic_order": "none"}, "notes_on_the_results": {"notes": ["The bands have a gap of 2.64 eV, against a gap of 2.68 eV without spin–orbit coupling.", "Within 0.3 eV of their bottom, the conduction bands have minima at the zone-boundary point k = (0.5, 0, 0) (one valley), at a point near k = (0.02, −0.25, 0) (2 valleys, 0.28 eV higher) and at a point near k = (0.45, 0.12, −0.22) (one valley, 0.29 eV higher). Here k is in the reciprocal axes of the conventional cell. Valleys with a barrier of under 15 meV between them count as one. Where two bands cross, the interpolation can make the crossing look like a valley.", "The sums count the calculated bands' states within 1.2 eV of the band edges, with BoltzTraP2's limit on the Fermi function's argument (fd._FD_XMAX) set to 60. For the second set, our script finds the mean squared velocity at each energy in bins of 0.005 meV, on up to eight randomly shifted k-meshes.", "BoltzTraP2 interpolated the bands from 554 k-points that symmetry leaves distinct, and misses further points near the edges by about 1 meV. The crystal's lattice planes lie up to 9.7 Å apart, so each k-point near a band edge was put on a line of 12 across the zone, at right angles to those planes. As a check, the sums were repeated with lines of half as many, and with a Fourier series that is smoother from one line to the next, each time with other random shifts. That changes the given tables of Seebeck coefficients and conductivities by 2% or less, with a coefficient's size taken as at least 86 μV/K and at most 500.", "The values without an axis are for grains of all orientations side by side. In so low a symmetry the axes are the conductivity's principal ones, which are found anew at each doping and temperature. It can conduct under 5% as well along the third as it does at best, so the coefficient there is of little use.", "The remaining notes are on the crystal's structure and ground state.", "Without spin–orbit coupling, a wide gap in r²SCAN of an oxide of Bi is typically within about 10% of the measured edge of absorption."]}, "run_times": {"this_property": ["r²SCAN+SOC single point with band energies, 3 runs (34 atoms, 18 k-points): from 63 s (bands at 46 k-points) to 2.0 min (bands at 93 k-points) on 16 vCPUs (AMD EPYC), summing to 5.0 min.", "r²SCAN+SOC single point with band energies, 3 runs (34 atoms, 18 k-points): from 3.5 min (bands at 121 k-points) to 4.8 min (bands at 120 k-points) on 16 vCPUs (Intel Xeon), summing to 13 min.", "BoltzTraP2, band interpolation and Boltzmann transport, 3 runs (34 atoms, 22 bands): from 16 s (278 irreducible k-points) to 22 s (554 irreducible k-points) on 4 vCPUs (AMD EPYC), summing to 54 s.", "BoltzTraP2, band interpolation and search for valleys (34 atoms, 22 bands, 199 irreducible k-points): 3 s on 4 vCPUs (AMD EPYC).", "Together these used 4.8 vCPU-hours."]}}